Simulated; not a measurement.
{"formula": "Ta2NbFe8Al", "space_group": "P3m1", "property": "orbital make-up of the electronic states", "method": {"name": "r²SCAN, with Löwdin's projections of the states", "program": "our DFT code", "known_error": "In our tests on 61 crystals, our DFT code and VASP agreed within 0.05 eV on a centre and 1 point on a share nine times in ten, but another choice of orbitals often changes a share by 10 to 60% of itself, and typically moves a centre by 0.1 eV, or by 0.3 for an early metal's d and 0.7 for a metal's p."}, "notes": ["Our DFT code projects the states on free atoms' orbitals, made orthogonal by Löwdin's method, and our own script averages over energy, so counts and shares are approximate.", "A shell's centre is the mean energy of the middle 80% of its filled states, over all its element's atoms, and its marks are the means around their 10% and 90% points. Its count includes its share of the bonds, so a formally empty shell has one too.", "Energies are from the Fermi level, and states are counted down to −12 eV, or −17 for Ta 5d, Nb 4d and Al 3p. A shell may have gaps between its marks, so its centre is a mean and needn't be a level. Weight in a distant band can pull a mark far out, and the centre too.", "Densities of states are of both spins, and are converged to about 5%, except beside narrow peaks and in dips. Those at the Fermi level are averaged over about 0.1 eV, so beside a steep edge they take in its tail.", "The rest of the states lies in shells that aren't named, such as most elements' outer s, or in no orbital, as between the atoms. Most metals' empty p shells aren't projected on, so their neighbours' counts and shares take in part of that weight.", "These states are calculated without spin–orbit coupling, which would split Ta 5d.", "The remaining notes are on the crystal's structure and ground state.", "r²SCAN puts the magnetic metals Cr, Fe and Co too low in energy beside many of their compounds, so one that has been made can seem unstable, most of all where that element is among its competing phases.", "r²SCAN can give a metal moments that are too large, or that the real one lacks, and can choose the wrong order."], "caution": "The crystal's structure or ground state is in some doubt; see the notes after the results.", "values": {"filled_shells": {"Ta 5d": {"electrons_per_atom": 4.1, "centre_eV": -2.65, "lower_mark_eV": -5.0, "upper_mark_eV": -0.7}, "Nb 4d": {"electrons_per_atom": 4.4, "centre_eV": -2.56, "lower_mark_eV": -4.9, "upper_mark_eV": -0.5}, "Fe 3d": {"electrons_per_atom": 6.8, "centre_eV": -2.61, "lower_mark_eV": -4.6, "upper_mark_eV": -0.9}, "Al 3p": {"electrons_per_atom": 2.6, "centre_eV": -3.72, "lower_mark_eV": -6.3, "upper_mark_eV": -1.1}}, "states_at_the_fermi_level_per_eV_per_atom": 0.67, "mean_states_per_eV_per_atom_in_ranges_from_the_fermi_level": {"−1.5 to 0 eV": 0.99, "−0.3 to 0 eV": 0.67, "0 to 0.3 eV": 0.78, "0 to 1.5 eV": 0.86}, "shares_at_the_fermi_level_percent": {"Fe 3d": 52, "Ta 5d": 19, "Nb 4d": 17, "Al 3p": 3, "the rest": 8}, "states_at_the_fermi_level_per_eV_per_atom_of_its_element": {"Ta 5d": 0.78, "Nb 4d": 1.41, "Fe 3d": 0.52, "Al 3p": 0.22}}, "structure": {"cell": {"a": 4.833, "c": 7.856}, "sites": [["Ta", "1a", 0, 0, 0], ["Ta", "1b", "1/3", "2/3", 0.4918], ["Nb", "1a", 0, 0, 0.6168], ["Fe", "1c", "2/3", "1/3", 0.0579], ["Fe", "1c", "2/3", "1/3", 0.5586], ["Fe", "3d", 0.4969, 0.5031, 0.8087], ["Fe", "3d", 0.8349, 0.1651, 0.3061], ["Al", "1b", "1/3", "2/3", 0.1169]], "relaxed_in": "r²SCAN", "starting_structure": "a calculated one, made by putting other elements into a structure from the Materials Project or the Crystallography Open Database and relaxing it with the learned potential PET-OMat"}, "ground_state": {"method": "r²SCAN", "program": "our DFT code", "energy_above_hull_meV_per_atom": 41, "magnetic_order": "ferrimagnetic", "kind_of_order_is_decided_in_this_method": false}, "notes_on_the_results": {"notes": ["Within 1.5 eV of the Fermi level the density of states, per eV and atom and averaged over about 0.1 eV, is highest (1.54) at −1.40 eV. Within 1.5 eV of the Fermi level it is lowest (0.54) at −0.35 eV.", "The remaining notes are on the crystal's structure and ground state.", "The magnetic order is undecided, since the lowest states are too close to rank with confidence."]}, "run_times": {"this_property": ["Our DFT code, r²SCAN single point with density of states (12 atoms, 405 k-points, 2,304-point k-mesh for the density of states, spin-polarised): 98 s on 16 vCPUs (AMD EPYC)."]}}